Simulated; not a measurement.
{"material": "amorphous La₀.₈Be₀.₂O₁.₄ on 4H-SiC", "family": "amorphous insulators on GaN and silicon carbide", "design": {"channel": "4H-SiC", "host": "La", "guest": "Be", "share": 0.2, "nitrogen": 0}, "what": "one cell of amorphous La₀.₈Be₀.₂O₁.₄", "formula": "Be8La32O56", "method": "Quenched from the melt with the learned potential PET-MAD, which also gave the vibrations, and relaxed with its cell in r²SCAN (our DFT code). The gap with vibrations is from one snapshot, so its difference from the gap at rest is noisy. A gap is at Γ. It passes over one filled level for every 20 anions, and up to as many empty ones that are spread over fewer than ten atoms. The optical permittivity is from r²SCAN in VASP.", "check_against_measurements": {"summary": "Barriers for holes were compared with 18 photoemission values from three groups, mostly of simple oxides on GaN. A change of insulator within one group's values was 0.63 eV off, against 1.03 eV for predicting no change, but among the metal oxides alone it was hardly better than predicting no change. Barriers for electrons failed the same check (1.6 eV off, no better than no change), and oxynitrides, the interface's own dipole and the other properties are unchecked.", "properties": {"barrier for holes": {"bar": "missed, with an error in a change of 0.63 eV, where 0.5 was allowed and predicting no change gives 1.03", "least_change_taken_as_resolved": "0.65 eV"}}, "failed": {"barrier for electrons": "an error in a change of 1.63 eV, against a bar of 0.50 and 1.60 for predicting no change"}}, "known_limit": "Against 12 measured cases on GaN and SiC, ten of this method's conduction edges were within about 0.8 eV, as often high as low. MgO's was about 3 eV too low, and that of an oxide of Al and Ti 1.5 eV too high. So a change in the barrier for electrons between insulators was no better than predicting none.", "caveats": ["By our own rule, a cell is partly crystallised if its cations' strongest Bragg peak is over half a perfect crystal's. Glassy ones have 0.15 to 0.4 of it, and some lie between.", "The hybrid's gaps of these glasses can miss those of real films by about 2 eV either way. Silica's is 9.9 eV against a measured 8.9 (Afanas'ev and Stesmans, 2000), and MgO's barriers on GaN are 2.3 eV for holes and 0.1 for electrons, against a measured 1.2 and 2.8 (Supardan and colleagues, 2019)."], "quench_ps": 13.8, "partly_crystallised": false, "density_g_cm3": 5.983, "optical_permittivity_zz": 4.224, "gap_ev": {"r2scan": 3.913, "hse06": 4.912, "dielectric_dependent_pbe0": 5.536, "dielectric_dependent_pbe0_with_vibrations": 5.02}, "cations": {"Be": {"anions_around": 3.5, "median_bond_angstrom": 1.611}, "La": {"anions_around": 6.75, "median_bond_angstrom": 2.497}}, "largest_force_left_ev_angstrom": 0.043, "structure_from_learned_potential": {"lattice_angstrom": [[11.421, 0.0, 0.0], [0.0, 11.421, 0.0], [0.0, 0.0, 11.421]], "sites_fractional": [["Be", 0.1629, 0.4757, 0.5948], ["O", 0.1512, 0.3545, 0.6683], ["O", 0.4374, 0.6375, 0.312], ["La", 0.4209, 0.179, 0.3408], ["La", 0.2451, 0.0506, 0.1], ["La", 0.2802, 0.1536, 0.6182], ["La", 0.3877, 0.8174, 0.8633], ["La", 0.8477, 0.7849, 0.5106], ["O", 0.7038, 0.1656, 0.6557], ["O", 0.4014, 0.2935, 0.5175], ["O", 0.4241, 0.4374, 0.9755], ["La", 0.0974, 0.6542, 0.9503], ["O", 0.1711, 0.1494, 0.4534], ["La", 0.326, 0.7791, 0.1995], ["O", 0.3789, 0.9333, 0.0257], ["La", 0.7728, 0.1691, 0.8633], ["La", 0.0472, 0.6705, 0.2734], ["O", 0.6752, 0.3402, 0.1253], ["Be", 0.5618, 0.5975, 0.3664], ["La", 0.2216, 0.7346, 0.5945], ["O", 0.7351, 0.4729, 0.6275], ["O", 0.7634, 0.835, 0.0629], ["La", 0.1291, 0.9627, 0.3962], ["O", 0.7395, 0.7544, 0.68], ["La", 0.8639, 0.4294, 0.0694], ["Be", 0.5992, 0.3833, 0.2429], ["O", 0.9099, 0.3194, 0.8829], ["O", 0.4125, 0.0036, 0.7412], ["La", 0.0433, 0.945, 0.7781], ["Be", 0.3882, 0.9429, 0.6082], ["Be", 0.0263, 0.5444, 0.4955], ["O", 0.839, 0.9955, 0.7609], ["La", 0.5343, 0.8825, 0.4051], ["O", 0.7156, 0.947, 0.4977], ["Be", 0.4597, 0.1131, 0.8051], ["La", 0.7464, 0.7178, 0.2235], ["O", 0.9484, 0.301, 0.5567], ["La", 0.5798, 0.638, 0.6253], ["O", 0.1729, 0.4623, 0.9131], ["O", 0.1288, 0.4727, 0.4455], ["La", 0.519, 0.5683, 0.0899], ["O", 0.5585, 0.8259, 0.2096], ["O", 0.8697, 0.3519, 0.2756], ["O", 0.258, 0.3043, 0.2871], ["O", 0.0567, 0.574, 0.6233], ["La", 0.7537, 0.1782, 0.2415], ["La", 0.3493, 0.4648, 0.4092], ["O", 0.547, 0.1183, 0.1826], ["O", 0.3766, 0.6905, 0.0176], ["O", 0.5242, 0.5019, 0.7605], ["O", 0.0766, 0.0538, 0.9645], ["O", 0.7857, 0.0859, 0.0576], ["La", 0.2528, 0.4112, 0.1115], ["O", 0.1914, 0.7584, 0.3956], ["La", 0.0978, 0.254, 0.9114], ["La", 0.7645, 0.4465, 0.4233], ["O", 0.4487, 0.8113, 0.6044], ["O", 0.0569, 0.3254, 0.1049], ["O", 0.3256, 0.9875, 0.2879], ["O", 0.9204, 0.5931, 0.4313], ["O", 0.8997, 0.8204, 0.3002], ["O", 0.9233, 0.5758, 0.882], ["O", 0.6686, 0.5575, 0.9471], ["O", 0.2478, 0.9409, 0.5875], ["O", 0.4631, 0.3898, 0.2114], ["La", 0.0573, 0.2854, 0.3419], ["O", 0.9705, 0.8218, 0.9268], ["La", 0.9408, 0.9396, 0.0926], ["Be", 0.6152, 0.4665, 0.8594], ["La", 0.3313, 0.4335, 0.7921], ["O", 0.543, 0.5068, 0.4761], ["La", 0.8762, 0.0964, 0.5541], ["O", 0.6518, 0.7034, 0.4234], ["O", 0.9074, 0.6156, 0.132], ["O", 0.4539, 0.0345, 0.5172], ["La", 0.7812, 0.7302, 0.887], ["O", 0.2919, 0.2256, 0.0106], ["O", 0.9369, 0.1057, 0.3492], ["La", 0.9074, 0.458, 0.7265], ["O", 0.4157, 0.2373, 0.7711], ["O", 0.1891, 0.7728, 0.7993], ["O", 0.6486, 0.3361, 0.8539], ["La", 0.5954, 0.9561, 0.0529], ["O", 0.1257, 0.8794, 0.1732], ["O", 0.5914, 0.8374, 0.8669], ["Be", 0.0542, 0.2657, 0.6335], ["O", 0.1878, 0.6083, 0.1481], ["O", 0.647, 0.5273, 0.2672], ["La", 0.6366, 0.9564, 0.6969], ["O", 0.9953, 0.9136, 0.563], ["O", 0.5686, 0.096, 0.8846], ["La", 0.5135, 0.2608, 0.0165], ["O", 0.061, 0.1486, 0.7028], ["O", 0.6309, 0.2959, 0.3588], ["La", 0.5767, 0.3196, 0.6372], ["O", 0.2917, 0.5376, 0.6086]]}, "structure_after_r2scan": {"lattice_angstrom": [[11.332, 0.13, -0.205], [0.13, 11.638, 0.246], [-0.205, 0.246, 11.403]], "sites_fractional": [["Be", 0.1537, 0.4814, 0.5882], ["O", 0.1395, 0.36, 0.6635], ["O", 0.4357, 0.6295, 0.3053], ["La", 0.4186, 0.191, 0.3436], ["La", 0.2499, 0.0414, 0.1068], ["La", 0.2787, 0.1511, 0.6123], ["La", 0.393, 0.8204, 0.8587], ["La", 0.8502, 0.7892, 0.5109], ["O", 0.7, 0.1695, 0.6535], ["O", 0.4004, 0.2958, 0.5182], ["O", 0.427, 0.4325, 0.9738], ["La", 0.1051, 0.6538, 0.9482], ["O", 0.2004, 0.1414, 0.4237], ["La", 0.3313, 0.7716, 0.1924], ["O", 0.3768, 0.9313, 0.019], ["La", 0.7735, 0.1694, 0.8629], ["La", 0.0479, 0.6715, 0.2712], ["O", 0.6697, 0.3408, 0.1295], ["Be", 0.5617, 0.5929, 0.3688], ["La", 0.2178, 0.7358, 0.5991], ["O", 0.7417, 0.4737, 0.6315], ["O", 0.7635, 0.8337, 0.0658], ["La", 0.1298, 0.9601, 0.3952], ["O", 0.7476, 0.7553, 0.6832], ["La", 0.8602, 0.4305, 0.0684], ["Be", 0.5995, 0.3784, 0.2496], ["O", 0.9104, 0.3171, 0.8828], ["O", 0.4142, 0.0082, 0.7375], ["La", 0.0449, 0.9466, 0.7813], ["Be", 0.3893, 0.9428, 0.6048], ["Be", 0.014, 0.5545, 0.4897], ["O", 0.8424, 0.0007, 0.761], ["La", 0.5279, 0.8927, 0.3954], ["O", 0.7184, 0.9515, 0.4956], ["Be", 0.4586, 0.113, 0.8051], ["La", 0.7456, 0.7135, 0.2323], ["O", 0.9402, 0.3022, 0.5449], ["La", 0.5882, 0.6404, 0.6235], ["O", 0.1725, 0.4609, 0.9075], ["O", 0.1148, 0.4816, 0.4421], ["La", 0.5234, 0.5577, 0.087], ["O", 0.5572, 0.8215, 0.2061], ["O", 0.8704, 0.3505, 0.2727], ["O", 0.2556, 0.3318, 0.2984], ["O", 0.0494, 0.5833, 0.6162], ["La", 0.7559, 0.1758, 0.2459], ["La", 0.3425, 0.4754, 0.4123], ["O", 0.5508, 0.1098, 0.1956], ["O", 0.3779, 0.6865, 0.0119], ["O", 0.521, 0.5031, 0.7564], ["O", 0.0771, 0.0562, 0.9647], ["O", 0.7829, 0.0873, 0.063], ["La", 0.2571, 0.413, 0.1114], ["O", 0.1837, 0.7542, 0.4033], ["La", 0.1001, 0.2541, 0.9196], ["La", 0.7729, 0.4358, 0.4286], ["O", 0.4531, 0.8148, 0.6102], ["O", 0.0598, 0.3263, 0.1067], ["O", 0.3394, 0.964, 0.2886], ["O", 0.9049, 0.6003, 0.4214], ["O", 0.901, 0.8237, 0.2959], ["O", 0.9269, 0.5759, 0.886], ["O", 0.6709, 0.5509, 0.9449], ["O", 0.2485, 0.941, 0.5857], ["O", 0.4625, 0.3825, 0.215], ["La", 0.0598, 0.2874, 0.3381], ["O", 0.9737, 0.8199, 0.9306], ["La", 0.939, 0.9359, 0.0924], ["Be", 0.613, 0.4636, 0.8588], ["La", 0.3286, 0.4293, 0.7873], ["O", 0.5434, 0.5049, 0.4812], ["La", 0.8738, 0.0987, 0.555], ["O", 0.6442, 0.7032, 0.4242], ["O", 0.8983, 0.6113, 0.1345], ["O", 0.4538, 0.0352, 0.5152], ["La", 0.7833, 0.7286, 0.895], ["O", 0.2953, 0.2228, 0.0326], ["O", 0.9442, 0.1063, 0.3546], ["La", 0.9167, 0.465, 0.7324], ["O", 0.4037, 0.2344, 0.7744], ["O", 0.1884, 0.7748, 0.7998], ["O", 0.6452, 0.3337, 0.8579], ["La", 0.5972, 0.9562, 0.0546], ["O", 0.1263, 0.8787, 0.1777], ["O", 0.5953, 0.8406, 0.8665], ["Be", 0.0462, 0.2708, 0.6299], ["O", 0.1874, 0.6076, 0.1473], ["O", 0.6454, 0.5228, 0.2722], ["La", 0.6366, 0.9594, 0.6921], ["O", 0.9973, 0.9116, 0.5674], ["O", 0.5704, 0.0966, 0.8853], ["La", 0.5148, 0.255, 0.0194], ["O", 0.0635, 0.1489, 0.6891], ["O", 0.6364, 0.2914, 0.3653], ["La", 0.5751, 0.3273, 0.6359], ["O", 0.2829, 0.5374, 0.6065]]}, "run_times": ["r²SCAN and HSE06 on the channel's crystal in our DFT code (8 atoms): 8 s on 16 vCPUs (Intel Xeon).", "melt, quench and vibrations of the glass with PET-MAD, 6 runs (96 atoms): 1,559 to 2,398 s each on 4 vCPUs (AMD EPYC).", "r²SCAN relaxation of the glass in our DFT code, 6 runs (96 atoms): 263 to 1,312 s each on 16 vCPUs (Intel Xeon).", "levels of the glass in our DFT code, once with HSE06 and twice with dielectric-dependent PBE0, 6 runs (96 atoms): 370 to 572 s each on 16 vCPUs (Intel Xeon).", "melt and quench of the insulator on the channel with PET-MAD, 10 runs (276 atoms): 1,299 to 2,376 s each on 16 vCPUs (AMD EPYC).", "r²SCAN relaxation of the stack in our DFT code, 10 runs (372 atoms): 237 to 580 s each on 16 vCPUs (Intel Xeon)."]}